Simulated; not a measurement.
{"film": "amorphous In–Ga–Zn oxide (In:Ga:Zn = 5:1:6)", "defect": "one added H", "series": "Added H atoms in amorphous In–Ga–Zn oxide (In:Ga:Zn = 5:1:6), from site to site", "method": "Plane-wave PAW DFT in our DFT code, at the one k-point (¼, ¼, ¼) and at the film's own fixed lattice. r²SCAN found the structures, with the middle of a smooth cutoff at 330 eV in the searches and then at 540 eV. HSE06, DD-PBE0 and HISS are single points at those structures, at 510 eV. DD-PBE0 has 1/ε∞ = 0.256 of exact exchange, by the film's calculated ε∞, and HISS is a double range-separated hybrid. An even number of electrons was relaxed without spin, and then tested for a lower magnetic state in r²SCAN, but in the hybrids only at saddles with a narrow gap. \"HSE06, relaxed\" is no single point, but has each structure converged again in HSE06. At each charge DFT relaxed starting structures about the site, and for a full shell that stayed there a learned potential proposed more. The lowest form at the site was taken, which needn't be the lowest in the cell. Where hops were searched, it then settled, step by step, into any lower minimum that it reaches with its electrons kept, either over less than 0.2 eV or, if that minimum is no hop away, by a way no higher than its lowest hop. Values are for the settled form unless they say otherwise. H was searched throughout one sphere, of radius 3.5 Å about an O, so its forms lie at different places. At +1 it's a hydroxyl. At −1 it was searched as H⁻ on metal, and separately as a hydroxyl beside two electrons that metals trap within 4.2 Å of the H, and a level takes the lower of those in each method unless it says otherwise. That second search mostly began by drawing two metals together as the O between them made way. It had no learned potential, hops or settling, so how fast its form arises is unknown, and charge 0 wasn't started from it. A formation energy has the Fermi level at the conduction edge, counts O from ½O₂ and H from ½H₂ at rest, and has Kumagai and Oba's correction for a charge's images. A level (q/q′) is the Fermi level at which those charges tie. Levels are counted from the same method's conduction edge in the perfect cell, with its atoms at rest, so a negative one is in the gap and a positive one in the band. That edge is at Γ, from a 2×2×2 mesh. Electrons that spread over more than a quarter of the atoms are the band's, and give no value. Atoms' shares and charges, lengths and harmonic wavenumbers are r²SCAN's. A free energy adds the ideal gas and three modes for each atom that comes or goes, and no other change in the film's vibrations or edges. To see whether the glass itself had relaxed, each full shell's form was undone, with any missing O put back in the best of up to 25 holes. A form one hop away wasn't, and may include such a gain. It's the end of one of the lowest few hops, and others may end lower. In, Ga and Zn count as bonded to O within 2.65, 2.35 and 2.5 Å, and to H within 2.45, 2.2 and 2.25. A bond to O is broken or made if it passes that by 0.15 Å on both sides. Coordinates are in Å from the O, the vacant site, the H or the middle of two H.", "film's_making": "The film is modelled by 7 cubic, periodic and stoichiometric cells of 162 atoms, with no surface and no hydrogen of their own. A learned potential cooled each from a melt, at 10 K/ps from 1,900 to 700 K, at no pressure. 1 more of this film's cells was dropped for beginning to crystallise. r²SCAN relaxed the cells to zero pressure, though a cube keeps a shear stress of about 1 GPa, and aged them: it put a vacancy (neutral, and +2) or a proton at each O, or a hydride beside each metal atom, relaxed, undid that and relaxed again, and kept any form that was over 0.04 eV lower with no O–O or metal–metal bond. A wider search can still find lower ones. A sputtered or ALD film isn't made so, and its structure may differ.", "known_errors": "At 34 sites r²SCAN's search was repeated with twice the effort and another seed. Of their 60 forms, 49 kept their energy within 0.05 eV. Seven came out lower, by up to 0.4 eV (about 30% of r²SCAN's gap), and four higher, by up to 0.75. Forms in five compositions were relaxed again in cells eight times as large, in r²SCAN at the lower cutoff and with no new search. Some bare vacancies then gave their electrons to the band, and fell by 0.4 to 1.5 eV (30% of r²SCAN's gap or more), so the small cell can hold forms that a film wouldn't. They were all three neutral ones whose filled level lay within 0.3 eV of the conduction edge, three of 13 from there to 0.7, and seven of nine at +1 within 0.6, but none of 13 deeper forms. With electrons kept at the defect, 39 levels moved by 0.05 eV (root mean square; 4% of that gap), and 81 formation energies by 0.06, but 20 others, in which more than five atoms move over 0.5 Å, by 0.18 (15%). At the same structures, 16 r²SCAN levels differed in VASP by 0.04 eV, and 40 formation energies by 0.07 (root mean squares; 3 and 5% of the gap). From each method's conduction edge, 29 levels lay on average 0.57 eV higher in r²SCAN than in the RPA with G₀W₀'s edge, and 0.40 higher in HSE06 (19 and 14% of G₀W₀'s gap). DD-PBE0's and HISS's differed from the RPA's by 2 and 5% of it (root mean squares), though their gaps are 17% wider. Those tests were made before the hydroxyl was searched at −1. With about twice the starts its energy stayed within 0.05 eV at 17 of 24 sites, fell at six, by up to 0.3 eV (about 25% of r²SCAN's gap), and rose at one, by 0.4. A site then also starts from the whole cell's other minima, which lowered about one in eight, by a median of 0.3 eV and up to 1.2. Others may be missed by as much. In cells eight times as large, 20 forms with two electrons trapped beside one H were relaxed again too. Five of the nine whose filled level lay over r²SCAN's conduction edge or within 0.3 eV of it gave them to the band, but none of 11 deeper ones. With their electrons kept, their levels moved by 0.05 eV (root mean square; 3% of r²SCAN's gap). With the hydroxyl, 13 r²SCAN levels differed in VASP by 0.02 eV (2% of the gap), and 11 lay on average 0.57 eV over the RPA's, HSE06's 0.36 over, DD-PBE0's 0.04 under and HISS's 0.06 over (19, 12, 1 and 2% of G₀W₀'s gap). The correction for images puts its whole charge at the H, which by a model of two point charges lowers its level by about 0.02 eV.", "lab_check": "We found no measured thermodynamic level or formation energy of this defect in an amorphous film, so those and their trends with composition are unchecked. r²SCAN and HSE06 make H a shallow donor in crystalline ZnO, In₂O₃ and β-Ga₂O₃, as H or muonium is observed to be, while DD-PBE0 and HISS put its (+1/−1) level 0.3 eV under β-Ga₂O₃'s conduction edge. In dense amorphous InGaZnO₄ each method makes the lowest H⁺ stabler than the lowest H⁻ up to the conduction edge, in all eight cells, and in HSE06 no neutral atom was stable at any of 58 sites, as measured carriers and muons imply. A hydroxyl beside two trapped electrons, which was searched after that check, is stabler than the cell's lowest H⁺ at the edge in one of them in DD-PBE0 and HISS, and in none in r²SCAN or HSE06. With no bar set, H⁻'s filled level there (at the 50 or so sites where it stood out from the valence band) was on average 27% shallower in HSE06 than a measured state that grows with H but may be OH's, and 3 to 6% deeper in HISS and DD-PBE0. Five of hydrogen's harmonic wavenumbers in crystalline ZnO and In₂O₃ were 5.3% from measured ones in r²SCAN (root mean square, with the stretches' anharmonicity taken out), which just misses our bar of 5%. HSE06's gap of amorphous InGaZnO₄ is 21% under measured ones, and DD-PBE0's and HISS's are 8 to 9% over.", "cell": {"atoms": "In30 Ga6 Zn36 O90", "side_Å": 12.75, "film's_density_g/cm³": 6.14}, "site": "cell 4, site 115, an O that was chosen at random, apart from its cell's others", "cell's_gap_eV": {"r²SCAN": 1.13, "HSE06": 2.22, "DD-PBE0": 2.97, "HISS": 3.11, "HSE06, relaxed": 2.28}, "calculated_static_permittivity_in_the_correction": 13.6, "charges": [{"charge": "+1", "starting_structures": "58, of which 9 went to another place or bonding", "hydrogen_is": "a hydroxyl", "hydrogen": [{"nearest_O_Å": 0.973, "next_O_Å": 2.14, "between_those_O_Å": 2.74, "nearest_O's_metals": "In at 2.15 Å (5 O), In at 2.20 Å (6 O), Zn at 2.27 Å (5 O)", "Bader_charge_e": 0.59}], "from_the_chosen_site_Å": 3.42, "film's_change": {"furthest_move": "Zn by 0.41 Å", "bonds_made": "1 Zn–O"}, "atoms_within_3.5_Å_xyz": "H 0.00 0.00 0.00; O -0.05 0.95 -0.19; O 1.93 -0.84 0.38; O -1.21 -1.18 1.39; O -0.37 -1.30 -1.83; Zn -1.16 0.82 1.78; In 2.07 1.22 -0.33; In -1.06 0.75 -2.14; Zn 1.46 -1.84 -1.17; In 0.73 -2.18 1.93; In -1.39 -2.76 -0.59; O 0.55 -3.26 0.14; O 0.10 1.71 2.95; O -3.04 0.65 -1.44; O 2.49 1.70 1.64; O -2.38 2.25 1.14", "H's_wavenumbers_cm⁻¹": [3607, 913, 846], "formation_energy_eV": {"r²SCAN": -0.88, "HSE06": -0.71, "DD-PBE0": -0.39, "HISS": -0.35, "HSE06, relaxed": -0.68}, "of_which_the_images'_correction_in_r²SCAN_eV": 0.11}, {"charge": "0", "searched_without": "any start from the hydroxyl beside trapped electrons, which with one electron may be a form too, and the lowest", "starting_structures": "2, of which 1 trapped their charge elsewhere in the film and 1 gave electrons to the conduction band", "no_form": "r²SCAN found none here, and the hybrids weren't tried."}, {"charge": "−1", "searched_as": "H⁻ on metal", "starting_structures": "45, of which 10 went to another place or bonding and 9 gave electrons to the conduction band", "hydrogen_is": "H on metal", "hydrogen": [{"nearest_O_Å": 2.707, "its_metals": "Zn at 1.62 Å (3 O), In at 2.04 Å (5 O)", "Bader_charge_e": -0.46}], "from_the_chosen_site_Å": 2.81, "film's_change": {"furthest_move": "O by 2.38 Å", "move_over_0.5_Å": "3 O and 1 In", "bonds_broken": "1 In–O and 2 Zn–O", "bonds_made": "3 In–O"}, "atoms_within_3.5_Å_xyz": "H 0.00 0.00 0.00; Zn -0.75 -0.99 -1.04; In 1.28 1.58 0.19; O 2.41 0.14 1.23; O 0.63 2.07 -1.83; O -0.06 -0.20 -2.87; O -2.46 -0.23 -1.54; O -0.14 2.57 1.41; Zn -1.27 1.32 -2.37; Ga 1.67 0.38 -2.55; O -0.49 -2.84 -1.29; Zn -3.12 0.85 -0.10; O 1.91 -2.49 0.87; In 1.59 -1.36 2.52; In 3.12 -1.21 -0.29; O 2.97 0.96 -1.27; O -1.64 -2.35 1.84; O -2.12 2.50 -0.93", "H's_wavenumbers_cm⁻¹": [1608, 699, 547], "formation_energy_eV": {"r²SCAN": 1.59, "HSE06": 1.57, "DD-PBE0": 1.24, "HISS": 1.2, "HSE06, relaxed": 1.54}, "of_which_the_images'_correction_in_r²SCAN_eV": 0.11, "a_lower_form_one_hop_away": {"hop": "H moves among the metals", "barrier_in_r²SCAN_eV": 0.38, "formation_energy_eV": {"r²SCAN": 1.5, "HSE06": 1.43, "DD-PBE0": 1.1, "HISS": 1.17, "HSE06, relaxed": 1.4}}, "to_add_for_a_free_energy_eV": {"for its H, against 0.05 bar of H₂": {"100 °C": 0.29}}}, {"charge": "−1", "searched_as": "a hydroxyl beside two trapped electrons", "starting_structures": "92, of which 68 gave electrons to the conduction band, 6 went to another place or bonding and 5 trapped their charge elsewhere in the film", "hydrogen_is": "a hydroxyl", "hydrogen": [{"nearest_O_Å": 0.992, "next_O_Å": 1.71, "between_those_O_Å": 2.7, "nearest_O's_metals": "Zn at 2.07 Å (4 O), Zn at 2.11 Å (4 O), In at 2.23 Å (5 O)", "Bader_charge_e": 0.58}], "trapped_electrons": {"of_the_highest_filled_level": "In with 4 O has 23% (and gains 0.76 e), Zn with 3 O has 15% (and gains 0.30 e)", "closest_of_those_metals": "In–Zn at 2.64 Å, against 3.02 in the perfect film"}, "from_the_chosen_site_Å": 3.03, "film's_change": {"furthest_move": "O by 2.24 Å", "move_over_0.5_Å": "4 O and 2 Zn", "bonds_broken": "2 In–O and 3 Zn–O", "bonds_made": "4 In–O and 1 Zn–O"}, "atoms_within_3.5_Å_xyz": "H 0.00 0.00 0.00; O 0.55 -0.52 -0.64; O -0.97 0.84 1.14; Zn 0.11 2.12 0.15; In 0.08 -2.33 0.56; Zn -0.72 -0.58 -2.28; Zn 2.55 0.09 -0.41; O -1.95 -1.86 0.72; O 2.10 1.88 0.16; Zn -0.32 -0.13 2.91; O 0.81 -1.67 2.38; In -2.99 0.21 0.69; O -2.58 -0.69 -1.67; O -0.46 -3.14 -1.29", "H's_wavenumbers_cm⁻¹": [3152, 1146, 988], "trapped_electrons'_Kohn–Sham_level_eV": {"r²SCAN": -0.08, "HSE06": -0.62, "DD-PBE0": -1.31, "HISS": -1.07}, "formation_energy_eV": {"r²SCAN": 1.24, "HSE06": 1.18, "DD-PBE0": 0.86, "HISS": 0.99}, "of_which_the_images'_correction_in_r²SCAN_eV": 0.05, "relaxed_at_+1,_in_r²SCAN_at_the_lower_cutoff": {"over_the_form_given_at_+1_eV": 1.91, "film's_furthest_atom_from_its_first_place_Å": 2.16}}], "level_(+1/−1)_from_the_conduction_edge_eV": {"r²SCAN": 1.06, "HSE06": 0.95, "DD-PBE0": 0.62, "HISS": 0.67}, "that_level_with_each_form_at_−1_eV": {"searched as H⁻ on metal": {"r²SCAN": 1.24, "HSE06": 1.14, "DD-PBE0": 0.81, "HISS": 0.77, "HSE06, relaxed": 1.11}, "searched as a hydroxyl beside two trapped electrons": {"r²SCAN": 1.06, "HSE06": 0.95, "DD-PBE0": 0.62, "HISS": 0.67}}, "that_level_with_the_lower_forms_one_hop_away_eV": {"r²SCAN": 1.06, "HSE06": 0.95, "DD-PBE0": 0.62, "HISS": 0.67}, "stable_charge_at_the_conduction_edge,_before_any_hop": {"r²SCAN": "+1", "HSE06": "+1", "DD-PBE0": "+1", "HISS": "+1"}, "those_methods_agree_on_it": true, "notes": ["In the second form at −1, in r²SCAN, the highest filled level lies over the conduction edge or within 0.3 eV of it, so in a larger cell the band may take its electrons.", "In the second form at −1, relaxing in HSE06 led to another structure, with a move of 0.8 Å, so that has no value.", "In the second form at −1, a start whose charge was trapped further off, and so doesn't count as this defect's, lay 0.4 eV lower in the search.", "In the second form at −1, the film doesn't go back once the defect is undone, but in r²SCAN stays 1.44 eV over where it began."], "note_on_the_runs": "A run of rough relaxations has up to four, with the time of all and the steps of the longest.", "run_times": ["rough r²SCAN relaxations of a search, in our DFT code, 31 runs (162 to 163 atoms): 65 to 544 s each on 8 vCPUs (AMD EPYC, Intel Xeon).", "relaxations with a learned potential, and not DFT, 2 runs (163 atoms): 7 to 8 s each on one shared H100.", "r²SCAN relaxation and single point, in our DFT code, 4 runs (162 to 163 atoms): 174 to 453 s each on 8 vCPUs (AMD EPYC, Intel Xeon).", "single points in HSE06, DD-PBE0, HISS, with the search for lower states, in our DFT code, 3 runs (162 to 163 atoms): 36 to 39 s each on one H200.", "HSE06 relaxation and single point, in our DFT code, 3 runs (162 to 163 atoms): 19 to 22 s each on one H200.", "r²SCAN force constants by finite differences, in our DFT code, 3 runs (163 atoms): 150 to 312 s each on 8 vCPUs (AMD EPYC).", "the molecule H₂ in each method, in our DFT code (2 atoms): 73 s on one H200.", "rough r²SCAN relaxations of a search, in our DFT code, 25 runs (162 to 163 atoms): 114 to 3,553 s each on 4 vCPUs (AMD EPYC, Intel Xeon).", "single points in HSE06, DD-PBE0, HISS, with the search for lower states, in our DFT code (163 atoms): 1,306 s on 16 vCPUs (Intel Xeon).", "HSE06 relaxation and single point, in our DFT code (163 atoms): 1,596 s on 16 vCPUs (Intel Xeon).", "rough r²SCAN relaxations of a search, in our DFT code (162 atoms): 12 s on one H200.", "r²SCAN relaxation and single point, in our DFT code (162 atoms): 12 s on one H200.", "single points in r²SCAN, HSE06, DD-PBE0, HISS, with the search for lower states, in our DFT code (162 atoms): 144 s on one H200.", "single points in HSE06, with the search for lower states, in our DFT code (162 atoms): 42 s on one H200."]}